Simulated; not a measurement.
{"material": "amorphous Y₀.₆Lu₀.₄O₁.₅ on GaP", "family": "amorphous insulators on silicon, germanium and other cubic channels", "design": {"channel": "GaP", "host": "Y", "guest": "Lu", "share": 0.4, "nitrogen": 0}, "what": "one periodic stack of amorphous Y₀.₆Lu₀.₄O₁.₅ and GaP(001), with two interfaces", "formula": "Ga48Lu18Y28O81P40", "method": "A stack is periodic, with two abrupt interfaces on GaP(001), and has no native oxide, interlayer, hydrogen or fixed charge. Both of the channel's faces end in Ga. The insulator has just enough extra anions to take the electrons of the faces' cut bonds. The insulator was melted and quenched between the faces by the learned potential PET-MAD, with every mass set to 25 u, under restraints that keep the channel whole, its back bonds free of anions, the anions apart and the film unpolarised. Then r²SCAN relaxed it for up to about eight steps at one k-point, with the channel's inner planes held, and lined up the two sides by the potentials at their atoms. The insulator's edges are medians over 6 cells of the glass alone, which PET-MAD quenched and r²SCAN relaxed. They are from PBE0 with 1/ε∞ of exact exchange, in one snapshot of PET-MAD's zero-point and 300 K vibrations. The channel's edges are HSE06's at r²SCAN's lattice, with the valence edge raised as spin–orbit coupling raises r²SCAN's. The code is our DFT code, but for the channel's lattice and spin–orbit shift and the glass's ε∞, which are VASP's.", "check_against_measurements": {"summary": "This method failed its check, against internal photoemission from one group on 12 channels and photoemission from seven groups on silicon. Between channels, a change in the insulator's conduction edge over the channel's valence edge was 0.68 eV off (root mean square), where 0.5 was allowed and predicting no change gives 0.70. A change of insulator was 0.69 eV off for electrons, against 0.64, and 0.87 for holes, against 0.92. Without silica, both were about twice as far off as predicting no change. Against internal photoemission, the conduction edges of insulators other than silica lay 0.5 eV too low on silicon, on average, and 0.5 eV too high on germanium. Barriers for holes were 0.7 eV too high on average, and Al₂O₃'s and HfO₂'s on silicon 0.9 to 2.3 eV too high. Nine of the alloy channels weren't compared, SiGe among them. The channel's gap, which the barrier for electrons subtracts, is unchecked, as are the density, the permittivity and the bonds.", "properties": {}}, "caveats": ["The potential feels no long-range field, and it sets where the ions near the interface end up, and so the interface's dipole. Melting eight pairs again in r²SCAN moved their mean barriers by up to 0.7 eV, and the standard errors leave that out.", "A stack has a gap if r²SCAN gives it over 0.3 eV at its one k-point. The others are averaged in, and the mean is unsound if they are the majority.", "By our own rule, a cell is partly crystallised if its cations' strongest Bragg peak is over half a perfect crystal's. Glassy ones have 0.15 to 0.4 of it, and some lie between.", "The hybrid's gaps of these glasses can miss those of real films by about 2 eV either way. Silica's is 9.9 eV against a measured 8.9 (Afanas'ev and Stesmans, 2000)."], "this_stack": {"electron_barrier_ev": 1.54, "hole_barrier_ev": 1.652, "r2scan_gap_at_one_k_point_ev": 2.06}, "mean_of_all_stacks": {"electron_barrier_ev": 1.122, "hole_barrier_ev": 2.069, "percent_with_a_gap": 100.0}, "partly_crystallised": false, "strongest_bragg_peak_of_the_cations": 0.314, "mean_atom_of_the_channel_faces": {"bonds_to_insulator_anions": 1.875, "bonds_to_insulator_cations": 0.0, "bonds_along_the_face": 0.0, "share_with_under_four_bonds": 0.125}, "largest_force_left_ev_angstrom": 0.077, "quench_ps": 13.8, "structure_from_learned_potential": {"lattice_angstrom": [[10.9, 0.0, 0.0], [0.0, 10.9, 0.0], [0.0, 0.0, 31.858]], "sites_fractional": [["Ga", 0.9744, 0.9795, 0.4238], ["Ga", 0.2826, 0.2779, 0.429], ["Ga", 0.0146, 0.5119, 0.4254], ["Ga", 0.211, 0.7293, 0.4246], ["Ga", 0.513, 0.0183, 0.4253], ["Ga", 0.7278, 0.2233, 0.4333], ["Ga", 0.4681, 0.5131, 0.4301], ["Ga", 0.7638, 0.7524, 0.4309], ["P", 0.1282, 0.3698, 0.3858], ["P", 0.3748, 0.1299, 0.3845], ["P", 0.1181, 0.8775, 0.3827], ["P", 0.3645, 0.6342, 0.3829], ["P", 0.6272, 0.3865, 0.3928], ["P", 0.8677, 0.1278, 0.3849], ["P", 0.6271, 0.8714, 0.3871], ["P", 0.8768, 0.6264, 0.3851], ["Ga", 0.9996, 0.249, 0.3423], ["Ga", 0.2511, 0.0028, 0.3417], ["Ga", 0.9966, 0.7489, 0.3405], ["Ga", 0.2485, 0.4986, 0.3414], ["Ga", 0.5067, 0.2589, 0.3444], ["Ga", 0.7478, 0.9972, 0.342], ["Ga", 0.5008, 0.7529, 0.3424], ["Ga", 0.749, 0.498, 0.3442], ["P", 0.125, 0.125, 0.2994], ["P", 0.375, 0.375, 0.2994], ["P", 0.125, 0.625, 0.2994], ["P", 0.375, 0.875, 0.2994], ["P", 0.625, 0.125, 0.2994], ["P", 0.875, 0.375, 0.2994], ["P", 0.625, 0.625, 0.2994], ["P", 0.875, 0.875, 0.2994], ["Ga", 0.0, 0.0, 0.2566], ["Ga", 0.25, 0.25, 0.2566], ["Ga", 0.0, 0.5, 0.2566], ["Ga", 0.25, 0.75, 0.2566], ["Ga", 0.5, 0.0, 0.2566], ["Ga", 0.75, 0.25, 0.2566], ["Ga", 0.5, 0.5, 0.2566], ["Ga", 0.75, 0.75, 0.2566], ["P", 0.125, 0.375, 0.2138], ["P", 0.375, 0.125, 0.2138], ["P", 0.125, 0.875, 0.2138], ["P", 0.375, 0.625, 0.2138], ["P", 0.625, 0.375, 0.2138], ["P", 0.875, 0.125, 0.2138], ["P", 0.625, 0.875, 0.2138], ["P", 0.875, 0.625, 0.2138], ["Ga", 0.0, 0.25, 0.1711], ["Ga", 0.25, 0.0, 0.1711], ["Ga", 0.0, 0.75, 0.1711], ["Ga", 0.25, 0.5, 0.1711], ["Ga", 0.5, 0.25, 0.1711], ["Ga", 0.75, 0.0, 0.1711], ["Ga", 0.5, 0.75, 0.1711], ["Ga", 0.75, 0.5, 0.1711], ["P", 0.125, 0.125, 0.1283], ["P", 0.375, 0.375, 0.1283], ["P", 0.125, 0.625, 0.1283], ["P", 0.375, 0.875, 0.1283], ["P", 0.625, 0.125, 0.1283], ["P", 0.875, 0.375, 0.1283], ["P", 0.625, 0.625, 0.1283], ["P", 0.875, 0.875, 0.1283], ["Ga", 0.9989, 0.001, 0.0847], ["Ga", 0.2509, 0.2484, 0.0849], ["Ga", 0.003, 0.4948, 0.0861], ["Ga", 0.2543, 0.7497, 0.0845], ["Ga", 0.5029, 0.9962, 0.0851], ["Ga", 0.7512, 0.2506, 0.0857], ["Ga", 0.5005, 0.5006, 0.0858], ["Ga", 0.7571, 0.7478, 0.0858], ["P", 0.1198, 0.3652, 0.0397], ["P", 0.3826, 0.1286, 0.0402], ["P", 0.1162, 0.8654, 0.0404], ["P", 0.3979, 0.6354, 0.0393], ["P", 0.622, 0.373, 0.0442], ["P", 0.8826, 0.1368, 0.0423], ["P", 0.6395, 0.8769, 0.0444], ["P", 0.8824, 0.6177, 0.0424], ["Ga", 0.9664, 0.2708, 0.9892], ["Ga", 0.247, 0.0007, 0.0074], ["Ga", 0.0191, 0.7026, 0.9939], ["Ga", 0.2373, 0.5226, 0.0154], ["Ga", 0.5282, 0.2364, 0.996], ["Ga", 0.749, 0.02, 0.0019], ["Ga", 0.569, 0.7412, 0.993], ["Ga", 0.7485, 0.4954, 0.0025], ["Y", 0.4459, 0.3577, 0.6243], ["O", 0.36, 0.6656, 0.758], ["Y", 0.1609, 0.9289, 0.8372], ["O", 0.3036, 0.2693, 0.782], ["O", 0.0842, 0.6544, 0.5614], ["O", 0.0556, 0.5784, 0.6423], ["Y", 0.9427, 0.9929, 0.6198], ["Y", 0.8557, 0.1325, 0.8397], ["O", 0.8158, 0.5713, 0.8275], ["O", 0.8381, 0.3778, 0.9692], ["O", 0.8224, 0.9388, 0.959], ["O", 0.6478, 0.3739, 0.5128], ["O", 0.0207, 0.0355, 0.8727], ["O", 0.5009, 0.9843, 0.61], ["O", 0.6309, 0.2653, 0.6215], ["Lu", 0.7073, 0.046, 0.7547], ["O", 0.4958, 0.8899, 0.8677], ["O", 0.2525, 0.0428, 0.5465], ["Y", 0.7856, 0.5074, 0.5078], ["O", 0.0564, 0.2602, 0.8343], ["O", 0.4522, 0.4933, 0.8402], ["Y", 0.7362, 0.7836, 0.6807], ["O", 0.9765, 0.735, 0.9401], ["O", 0.3715, 0.6681, 0.9079], ["O", 0.1705, 0.8283, 0.8936], ["O", 0.7934, 0.3207, 0.849], ["O", 0.8728, 0.4892, 0.5701], ["Lu", 0.6233, 0.1791, 0.5243], ["Y", 0.4268, 0.7036, 0.8281], ["Y", 0.8189, 0.6248, 0.8993], ["O", 0.8785, 0.8703, 0.5673], ["Lu", 0.5847, 0.1104, 0.6554], ["O", 0.9939, 0.5278, 0.883], ["O", 0.3931, 0.7799, 0.5481], ["Y", 0.8109, 0.6936, 0.7753], ["Y", 0.49, 0.6615, 0.6275], ["O", 0.3936, 0.3787, 0.4537], ["O", 0.2121, 0.2104, 0.4766], ["Y", 0.0059, 0.2516, 0.4845], ["O", 0.7402, 0.9791, 0.6496], ["O", 0.4483, 0.2534, 0.5479], ["O", 0.9244, 0.4316, 0.4664], ["Lu", 0.2509, 0.2399, 0.547], ["Y", 0.9074, 0.6806, 0.5969], ["O", 0.4863, 0.0305, 0.7501], ["O", 0.7759, 0.8004, 0.8785], ["O", 0.6658, 0.6163, 0.9711], ["O", 0.7288, 0.5983, 0.7183], ["O", 0.117, 0.4684, 0.7839], ["O", 0.1346, 0.5994, 0.4519], ["O", 0.2288, 0.9878, 0.9524], ["O", 0.9011, 0.0862, 0.7721], ["O", 0.0409, 0.8284, 0.7942], ["Lu", 0.5276, 0.5892, 0.7315], ["O", 0.0466, 0.2882, 0.5471], ["O", 0.1782, 0.8116, 0.7182], ["O", 0.6585, 0.1926, 0.7132], ["O", 0.6517, 0.48, 0.8941], ["Y", 0.8455, 0.9816, 0.5107], ["O", 0.2606, 0.3927, 0.8898], ["O", 0.1474, 0.958, 0.63], ["Lu", 0.7379, 0.376, 0.7173], ["O", 0.7419, 0.1066, 0.8952], ["Y", 0.4512, 0.4819, 0.9094], ["Y", 0.4521, 0.2357, 0.7387], ["Y", 0.012, 0.9428, 0.9318], ["O", 0.7066, 0.6816, 0.48], ["O", 0.4837, 0.5142, 0.5818], ["Y", 0.2356, 0.6525, 0.5184], ["O", 0.4786, 0.504, 0.6705], ["Y", 0.3742, 0.8566, 0.7311], ["O", 0.4056, 0.1993, 0.6729], ["O", 0.8952, 0.3726, 0.7547], ["O", 0.035, 0.1857, 0.9467], ["O", 0.3366, 0.8807, 0.8001], ["O", 0.9376, 0.8102, 0.654], ["O", 0.255, 0.4555, 0.5363], ["O", 0.6473, 0.1331, 0.9759], ["O", 0.6014, 0.657, 0.7934], ["O", 0.1245, 0.3368, 0.7007], ["O", 0.9796, 0.1824, 0.6327], ["Lu", 0.3628, 0.8653, 0.9169], ["O", 0.6517, 0.0824, 0.8145], ["Lu", 0.2731, 0.4265, 0.823], ["Y", 0.0027, 0.9316, 0.7386], ["O", 0.3186, 0.76, 0.6346], ["Lu", 0.6736, 0.9168, 0.5874], ["Lu", 0.1516, 0.6683, 0.7719], ["O", 0.534, 0.7672, 0.6944], ["Y", 0.2399, 0.9998, 0.4826], ["O", 0.7734, 0.1069, 0.5673], ["Lu", 0.9944, 0.4809, 0.7001], ["Lu", 0.5217, 0.7927, 0.4984], ["Y", 0.83, 0.2971, 0.6066], ["Lu", 0.9548, 0.4323, 0.8263], ["O", 0.595, 0.1378, 0.4553], ["O", 0.9803, 0.6446, 0.7381], ["O", 0.6466, 0.9373, 0.5207], ["O", 0.4294, 0.9354, 0.4656], ["Y", 0.7102, 0.2872, 0.9189], ["O", 0.2206, 0.807, 0.4754], ["O", 0.8465, 0.4047, 0.6634], ["Y", 0.1595, 0.2058, 0.8905], ["O", 0.5263, 0.8543, 0.9537], ["O", 0.2311, 0.6318, 0.8342], ["Y", 0.1016, 0.4579, 0.5846], ["Y", 0.1553, 0.6274, 0.9012], ["Lu", 0.455, 0.0281, 0.8228], ["Y", 0.6464, 0.4621, 0.8234], ["O", 0.6891, 0.7314, 0.6129], ["O", 0.8109, 0.1858, 0.4845], ["Lu", 0.3249, 0.9179, 0.593], ["O", 0.794, 0.8718, 0.7397], ["O", 0.294, 0.0749, 0.8614], ["Y", 0.1683, 0.1819, 0.6621], ["O", 0.5726, 0.401, 0.7574], ["O", 0.154, 0.6064, 0.9761], ["O", 0.4549, 0.6055, 0.4805], ["O", 0.1287, 0.0846, 0.7237], ["O", 0.0286, 0.0397, 0.4759], ["Lu", 0.1376, 0.763, 0.6567], ["Y", 0.0895, 0.2502, 0.7616], ["Lu", 0.4573, 0.4386, 0.5221], ["O", 0.2417, 0.3119, 0.6104], ["O", 0.862, 0.8778, 0.4502], ["O", 0.5122, 0.3201, 0.9465], ["Lu", 0.674, 0.9289, 0.909]]}, "structure_after_r2scan": {"lattice_angstrom": [[10.9, 0.0, 0.0], [0.0, 10.9, 0.0], [0.0, 0.0, 31.858]], "sites_fractional": [["Ga", 0.9701, 0.9775, 0.4243], ["Ga", 0.2777, 0.2764, 0.4291], ["Ga", 0.0112, 0.5092, 0.4259], ["Ga", 0.2071, 0.7275, 0.4258], ["Ga", 0.5094, 0.0174, 0.4258], ["Ga", 0.7227, 0.2204, 0.4347], ["Ga", 0.4657, 0.5097, 0.43], ["Ga", 0.7595, 0.7508, 0.4308], ["P", 0.126, 0.3703, 0.3854], ["P", 0.373, 0.1299, 0.3844], ["P", 0.1168, 0.8772, 0.3832], ["P", 0.362, 0.634, 0.3834], ["P", 0.6252, 0.3848, 0.393], ["P", 0.8646, 0.1274, 0.3855], ["P", 0.6247, 0.8715, 0.387], ["P", 0.8754, 0.6259, 0.3851], ["Ga", 0.998, 0.2478, 0.3426], ["Ga", 0.2504, 0.0018, 0.342], ["Ga", 0.9961, 0.7484, 0.3409], ["Ga", 0.2476, 0.4983, 0.3416], ["Ga", 0.5054, 0.2576, 0.3446], ["Ga", 0.747, 0.9962, 0.3423], ["Ga", 0.4991, 0.7516, 0.3426], ["Ga", 0.7482, 0.4969, 0.3443], ["P", 0.125, 0.125, 0.2994], ["P", 0.375, 0.375, 0.2994], ["P", 0.125, 0.625, 0.2994], ["P", 0.375, 0.875, 0.2994], ["P", 0.625, 0.125, 0.2994], ["P", 0.875, 0.375, 0.2994], ["P", 0.625, 0.625, 0.2994], ["P", 0.875, 0.875, 0.2994], ["Ga", 0.0, 0.0, 0.2566], ["Ga", 0.25, 0.25, 0.2566], ["Ga", 0.0, 0.5, 0.2566], ["Ga", 0.25, 0.75, 0.2566], ["Ga", 0.5, 0.0, 0.2566], ["Ga", 0.75, 0.25, 0.2566], ["Ga", 0.5, 0.5, 0.2566], ["Ga", 0.75, 0.75, 0.2566], ["P", 0.125, 0.375, 0.2138], ["P", 0.375, 0.125, 0.2138], ["P", 0.125, 0.875, 0.2138], ["P", 0.375, 0.625, 0.2138], ["P", 0.625, 0.375, 0.2138], ["P", 0.875, 0.125, 0.2138], ["P", 0.625, 0.875, 0.2138], ["P", 0.875, 0.625, 0.2138], ["Ga", 0.0, 0.25, 0.1711], ["Ga", 0.25, 0.0, 0.1711], ["Ga", 0.0, 0.75, 0.1711], ["Ga", 0.25, 0.5, 0.1711], ["Ga", 0.5, 0.25, 0.1711], ["Ga", 0.75, 0.0, 0.1711], ["Ga", 0.5, 0.75, 0.1711], ["Ga", 0.75, 0.5, 0.1711], ["P", 0.125, 0.125, 0.1283], ["P", 0.375, 0.375, 0.1283], ["P", 0.125, 0.625, 0.1283], ["P", 0.375, 0.875, 0.1283], ["P", 0.625, 0.125, 0.1283], ["P", 0.875, 0.375, 0.1283], ["P", 0.625, 0.625, 0.1283], ["P", 0.875, 0.875, 0.1283], ["Ga", 0.9993, 0.0001, 0.0847], ["Ga", 0.2497, 0.2485, 0.0845], ["Ga", 0.0032, 0.495, 0.0858], ["Ga", 0.2538, 0.7493, 0.0841], ["Ga", 0.5028, 0.9953, 0.0848], ["Ga", 0.7508, 0.2501, 0.0858], ["Ga", 0.5002, 0.5005, 0.0858], ["Ga", 0.7567, 0.7477, 0.0857], ["P", 0.1178, 0.3646, 0.0393], ["P", 0.3802, 0.1264, 0.0402], ["P", 0.114, 0.8628, 0.0402], ["P", 0.3968, 0.6343, 0.0391], ["P", 0.6208, 0.3718, 0.0445], ["P", 0.881, 0.1343, 0.0427], ["P", 0.6381, 0.8754, 0.0439], ["P", 0.8809, 0.6166, 0.0424], ["Ga", 0.9633, 0.2674, 0.9895], ["Ga", 0.2434, 0.9994, 0.0066], ["Ga", 0.0165, 0.702, 0.9932], ["Ga", 0.2358, 0.5217, 0.0143], ["Ga", 0.5247, 0.235, 0.9966], ["Ga", 0.7477, 0.0186, 0.0014], ["Ga", 0.567, 0.7361, 0.9932], ["Ga", 0.748, 0.4927, 0.0023], ["Y", 0.4375, 0.3522, 0.6232], ["O", 0.349, 0.661, 0.7579], ["Y", 0.1538, 0.9322, 0.8363], ["O", 0.2901, 0.2647, 0.7783], ["O", 0.0794, 0.6507, 0.5627], ["O", 0.0472, 0.5758, 0.6433], ["Y", 0.9316, 0.9885, 0.6195], ["Y", 0.8399, 0.1227, 0.8396], ["O", 0.8027, 0.5645, 0.8275], ["O", 0.8351, 0.3736, 0.9693], ["O", 0.8178, 0.9362, 0.9583], ["O", 0.643, 0.3719, 0.5134], ["O", 0.014, 0.0393, 0.8722], ["O", 0.4942, 0.9788, 0.6089], ["O", 0.6249, 0.2606, 0.6184], ["Lu", 0.6998, 0.0438, 0.7533], ["O", 0.4895, 0.8849, 0.8682], ["O", 0.247, 0.04, 0.5458], ["Y", 0.7808, 0.5051, 0.5075], ["O", 0.0714, 0.2725, 0.8332], ["O", 0.4376, 0.4789, 0.8392], ["Y", 0.7274, 0.7773, 0.6809], ["O", 0.9722, 0.7322, 0.9396], ["O", 0.3631, 0.6612, 0.9059], ["O", 0.1641, 0.8265, 0.8918], ["O", 0.7899, 0.3127, 0.8487], ["O", 0.867, 0.4859, 0.5701], ["Lu", 0.6192, 0.1788, 0.5267], ["Y", 0.4128, 0.6922, 0.8277], ["Y", 0.8104, 0.6179, 0.8976], ["O", 0.8712, 0.8622, 0.5675], ["Lu", 0.5784, 0.1072, 0.6536], ["O", 0.9845, 0.5252, 0.8812], ["O", 0.3869, 0.777, 0.5475], ["Y", 0.793, 0.6891, 0.7758], ["Y", 0.482, 0.6565, 0.6278], ["O", 0.39, 0.3759, 0.4535], ["O", 0.2058, 0.2085, 0.4763], ["Y", 0.9996, 0.2485, 0.4848], ["O", 0.7305, 0.9727, 0.6492], ["O", 0.4408, 0.2518, 0.548], ["O", 0.9192, 0.4288, 0.4662], ["Lu", 0.2433, 0.2365, 0.5469], ["Y", 0.901, 0.6744, 0.5983], ["O", 0.4776, 0.0269, 0.7499], ["O", 0.7717, 0.7966, 0.8779], ["O", 0.6667, 0.6139, 0.9712], ["O", 0.7158, 0.5933, 0.7189], ["O", 0.104, 0.4674, 0.7782], ["O", 0.1312, 0.5964, 0.4524], ["O", 0.2246, 0.9817, 0.952], ["O", 0.8935, 0.0828, 0.7719], ["O", 0.0376, 0.8299, 0.7945], ["Lu", 0.5145, 0.5821, 0.7315], ["O", 0.0403, 0.2861, 0.5472], ["O", 0.1709, 0.8075, 0.718], ["O", 0.6494, 0.1899, 0.7115], ["O", 0.6418, 0.4717, 0.8934], ["Y", 0.8395, 0.9762, 0.5112], ["O", 0.2503, 0.3899, 0.8916], ["O", 0.1384, 0.9537, 0.6287], ["Lu", 0.7271, 0.3754, 0.7163], ["O", 0.7281, 0.1014, 0.8954], ["Y", 0.4378, 0.4723, 0.908], ["Y", 0.4419, 0.2312, 0.737], ["Y", 0.0073, 0.9394, 0.9306], ["O", 0.7017, 0.6771, 0.4791], ["O", 0.4722, 0.5115, 0.5817], ["Y", 0.2288, 0.6495, 0.5193], ["O", 0.4718, 0.4967, 0.6703], ["Y", 0.3666, 0.8519, 0.7306], ["O", 0.3993, 0.1931, 0.671], ["O", 0.8808, 0.3711, 0.7552], ["O", 0.0324, 0.178, 0.9482], ["O", 0.3289, 0.8746, 0.8003], ["O", 0.9292, 0.8082, 0.655], ["O", 0.2485, 0.4516, 0.5361], ["O", 0.6477, 0.1358, 0.9772], ["O", 0.5877, 0.6462, 0.7943], ["O", 0.1095, 0.3277, 0.6994], ["O", 0.97, 0.1775, 0.6321], ["Lu", 0.3563, 0.8573, 0.9163], ["O", 0.6457, 0.0733, 0.814], ["Lu", 0.2516, 0.414, 0.8219], ["Y", 0.9915, 0.9207, 0.7375], ["O", 0.3116, 0.7569, 0.6343], ["Lu", 0.6659, 0.9079, 0.5871], ["Lu", 0.1412, 0.6668, 0.7716], ["O", 0.524, 0.76, 0.6946], ["Y", 0.2335, 0.9974, 0.4821], ["O", 0.7687, 0.0983, 0.5676], ["Lu", 0.9883, 0.48, 0.7027], ["Lu", 0.5147, 0.7892, 0.4974], ["Y", 0.8251, 0.2972, 0.6069], ["Lu", 0.944, 0.4274, 0.8238], ["O", 0.589, 0.1364, 0.4566], ["O", 0.9648, 0.6512, 0.7385], ["O", 0.642, 0.9279, 0.5202], ["O", 0.4221, 0.9302, 0.464], ["Y", 0.703, 0.283, 0.9196], ["O", 0.2129, 0.8046, 0.4766], ["O", 0.8415, 0.4039, 0.6635], ["Y", 0.1549, 0.2042, 0.8912], ["O", 0.5203, 0.8469, 0.9538], ["O", 0.2179, 0.6203, 0.8333], ["Y", 0.0962, 0.4549, 0.5855], ["Y", 0.1463, 0.6229, 0.8999], ["Lu", 0.4484, 0.0207, 0.8224], ["Y", 0.6341, 0.4532, 0.8228], ["O", 0.6815, 0.7241, 0.6134], ["O", 0.8052, 0.1827, 0.4854], ["Lu", 0.3182, 0.9137, 0.5921], ["O", 0.7808, 0.8677, 0.7401], ["O", 0.2898, 0.0756, 0.8604], ["Y", 0.1574, 0.1743, 0.6608], ["O", 0.5611, 0.3945, 0.757], ["O", 0.1516, 0.6065, 0.9757], ["O", 0.4507, 0.6015, 0.4802], ["O", 0.1162, 0.0751, 0.7217], ["O", 0.0234, 0.0372, 0.4764], ["Lu", 0.1301, 0.7616, 0.6562], ["Y", 0.0787, 0.2398, 0.7596], ["Lu", 0.4507, 0.4361, 0.5218], ["O", 0.2335, 0.3077, 0.6102], ["O", 0.8577, 0.8756, 0.4501], ["O", 0.5055, 0.3163, 0.9469], ["Lu", 0.6664, 0.9211, 0.9087]]}, "definitions": "The barrier for holes is the channel's valence edge less the insulator's, and that for electrons is the insulator's conduction edge less the channel's. By our own rule, the glass's valence edge passes over one filled level for every 20 anions, which in oxides usually puts it 0.2 to 0.7 eV under the highest, and with nitrogen can put it further. Its conduction edge passes over up to as many empty levels that are spread over fewer than ten atoms.", "run_times": ["r²SCAN and HSE06 on the channel's crystal in our DFT code (8 atoms): 15 s on 16 vCPUs (AMD EPYC).", "melt, quench and vibrations of the glass with PET-MAD, 6 runs (100 atoms): 1,882 to 2,860 s each on 4 vCPUs (AMD EPYC).", "r²SCAN relaxation of the glass in our DFT code, 6 runs (100 atoms): 301 to 1,227 s each on 16 vCPUs (AMD EPYC, Intel Xeon).", "levels of the glass in our DFT code, once with HSE06 and twice with dielectric-dependent PBE0, 6 runs (100 atoms): 494 to 802 s each on 16 vCPUs (AMD EPYC, Intel Xeon).", "melt and quench of the insulator on the channel with PET-MAD, 10 runs (215 atoms): 1,007 to 3,226 s each on 16 vCPUs (AMD EPYC).", "r²SCAN relaxation of the stack in our DFT code, 10 runs (215 atoms): 233 to 725 s each on 16 vCPUs (AMD EPYC, Intel Xeon)."]}